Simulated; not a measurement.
{"formula": "BaBiTeO6", "space_group": "P312", "property": "band gap", "method": {"name": "HSE06, without phonons or spin–orbit coupling", "program": "dft", "known_error": "We have no test on such magnets, and in our tests on 44 magnetic insulators of 3d metals HSE06 missed the measured gap by 0.7 eV on average."}, "notes": ["The least direct gap is taken within one spin.", "Spin–orbit coupling, which is left out, may narrow or close this gap.", "In our tests on 266 insulators with bismuth, it took 0.45 eV off the gap in the median, and up to 1.7.", "HSE06's band edges were sought on its k-mesh, at points where the ground state's bands lie at or near their edges, and where its own levels pointed to a narrower gap. So a place that symmetry doesn't fix is usually taken from those bands, and is only rough.", "HSE06 with spin–orbit coupling isn't set up here for magnets.", "Coordinates of k are in the reciprocal axes of the conventional cell.", "The remaining notes are on the crystal's structure and ground state.", "Without a U, r²SCAN can turn an insulating oxide or halide with moments into a metal.", "r²SCAN can give a metal moments that are too large, or that the real one lacks, and can choose the wrong order.", "By the formula's charges, its Bi or Te has a partly filled s shell, so in the real crystal those ions may split into two valences, and have no moments. In our tests the lowest forms of BaBiO₃, SrBiO₃ and BiO₂ had two Bi sites and no moments."], "caution": "The crystal's structure or ground state is in some doubt; see the notes after the results.", "values": {"band_gap_eV": 0.27, "gap_type": "between opposite spins", "valence_top_at": "near k = (0.33, 0.33, 0.39)", "conduction_bottom_at": "Γ", "least_direct_gap_eV": 2.07, "least_direct_gap_at": "Γ", "band_gap_with_spin_orbit_eV": null, "sizes_of_the_largest_moments_within_atomic_spheres_μB": {"Bi": 0.14, "O": 0.13}}, "structure": {"cell": {"a": 5.614, "c": 5.653}, "sites": [["Ba", "1a", 0, 0, 0], ["Bi", "1d", "1/3", "2/3", 0.5], ["Te", "1f", "2/3", "1/3", 0.5], ["O", "6l", 0.3985, 0.0393, 0.6996]], "relaxed_in": "r²SCAN", "starting_structure": "a calculated one from the Alexandria database"}, "ground_state": {"method": "r²SCAN", "program": "dft", "energy_above_hull_meV_per_atom": 61, "band_gap_eV": 0.0, "band_gap_with_spin_orbit_eV": 0.0, "magnetic_order": "ferromagnetic", "kind_of_order_is_decided_in_this_method": false}, "notes_on_the_results": {"notes": ["The valence top is in the majority spin, and the conduction bottom in the other.", "The remaining notes are on the crystal's structure and ground state.", "The magnetic order is undecided, since no order with opposed spins was tried."]}, "run_times": {"this_property": ["HSE06 single point with band energies, 2 runs (9 atoms, 5×5×5 k-mesh, spin-polarised): 89 s (bands at 4 k-points) and 2.0 min (bands at 3 k-points) on 16 vCPUs (Intel Xeon)."]}}